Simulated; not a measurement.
{"formula": "La3Pt2Si4", "space_group": "C2/m", "property": "Bader charges", "method": {"name": "r²SCAN, with Bader's analysis of the density", "program": "our DFT code", "known_error": "In our tests on over 100 crystals, our DFT code's and VASP's mean charges of an element differed by 0.01 e in the median, and by about 0.3 e at most, in perchlorates, where our DFT code's match a calculation with all the electrons."}, "notes": ["Sites are numbered by element in the order of the structure's list, and are given only where an element's atoms differ by 0.05 e or more.", "A Bader charge is not an oxidation state: in a salt it's usually smaller, and in an alloy it also counts how the atoms share the space.", "Our own script averages the atoms' charges, and gives any maximum of the density on a bond between two like atoms of a non-metal or metalloid to those atoms.", "Electrons between the atoms, as in an electride, count as an atom's unless the density has a maximum there.", "The values leave out spin–orbit coupling."], "structure": {"cell": {"a": 11.467, "b": 4.182, "c": 8.459, "beta": 98.58}, "sites": [["La", "2a", 0, 0, 0], ["La", "4i", 0.3345, 0, 0.3359], ["Pt", "4i", 0.3919, 0, 0.7225], ["Si", "4i", 0.0517, 0, 0.3854], ["Si", "4i", 0.2753, 0, 0.9352]], "relaxed_in": "r²SCAN", "starting_structure": "a calculated one from the Alexandria database"}, "values": {"mean_charges_e": {"La": 1.61, "Pt": -1.8, "Si": -0.31}, "charges_of_unlike_sites_e": {"Si1": -0.14, "Si2": -0.47}, "mean_basin_volumes_Å3": {"La": 21.8, "Pt": 27.5, "Si": 20.1}}, "ground_state": {"method": "r²SCAN", "program": "our DFT code", "energy_above_hull_meV_per_atom": 19, "magnetic_order": "none"}, "run_times": {"this_property": ["Our DFT code, r²SCAN single point with Bader charges (9 atoms, 480 k-points): 12 s on 16 vCPUs (AMD EPYC)."]}}